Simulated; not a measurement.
{"formula": "PbF2", "space_group": "Fm-3m", "property": "the elastic constants, and the bulk, shear and Young's moduli", "method": {"name": "small strains, starting from the crystal as relaxed in r²SCAN", "program": "our DFT code", "run_in": "r²SCAN", "as_run": ["Our DFT code strained the relaxed crystal, in r²SCAN."], "in_general": "The cell is strained slightly along each independent direction, its atoms are relaxed, and the elastic constants are read from the stresses, in the ground state's own method and magnetic order. The moduli are Hill's means for a dense polycrystal at 0 K. They say how a perfect crystal gives at first, and nothing of when it yields or breaks. Our DFT code, VASP or ABINIT gives the forces and stresses, and our own scripts fit the constants to them. Outside our DFT code they also relax the atoms, and they correct VASP's stress for its cutoff."}, "notes": ["Our DFT code strained the relaxed crystal, in r²SCAN."], "structure": {"cell": {"a": 5.921}, "sites": [["Pb", "4a", 0, 0, 0], ["F", "8c", 0.25, 0.25, 0.25]], "relaxed_in": "r²SCAN", "starting_structure": "a measured one from the Crystallography Open Database"}, "values": {"bulk_modulus_in_GPa": 77, "shear_modulus_in_GPa": 25, "Young's_modulus_in_GPa": 67}, "notes_on_the_results": {"notes": ["Elastic constants in GPa (atoms relaxed under strains of about 1%): C₁₁ = 113, C₁₂ = 59.2, C₄₄ = 23.1.", "A polycrystal, by Hill's mean: bulk modulus 77.3 GPa, shear modulus 24.7 GPa, Young's modulus 66.9 GPa, Poisson's ratio 0.36."]}, "run_times": {"this_calculation": ["Our DFT code, r²SCAN relaxation in a fixed cell for the elastic constants, 2 runs (3 atoms, 7×7×7 k-mesh, 3 steps): 4 to 8 s each on 4 vCPUs (Intel Xeon)."]}}